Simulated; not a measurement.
{"property": "migration barrier of a dopant or an impurity", "host": "ZrN", "host_structure": "rock-salt", "guest": "Mn", "defect": "Mn on a site of Zr, paired with a vacancy of Zr", "definition": "The highest point of the lowest path that was found on which the guest can travel without end in at least one direction, counted from the defect's lowest form (a form is a relaxed local minimum). As for diffusion in equilibrium, the path needn't pass through that form, though a guest that starts there has to get out of it first. Only paths on which the vacancy stays within 4.6 Å of the guest's site count, so the path has any way that the vacancy needs round the guest as well as their exchange. At most one host atom may be on a site of another element, and it has to stay near the guest. It leaves out the energy to form the vacancy.", "method": "Plane-wave PAW DFT in our DFT code, on the host's r²SCAN lattice, with the supercell fixed and all atoms free. Forms were relaxed from many starts and joined by climbing-image elastic bands, in r²SCAN at 420 eV, in 128 sites with 2×2×2 k-points. In all it took 9 relaxations and 9 bands in r²SCAN. r²SCAN's barrier is from single points on the deciding structures, at 520 eV with 4×4×4 k-points. The moments were free, from one start in which none was reversed. There is no zero-point, thermal, spin–orbit or added dispersion term.", "known_errors": "r²SCAN missed 10 measured activation energies of solutes in Cu and Al by 0.23 eV on average (at worst 0.56 too low). No other host was checked. The search can miss a lower form or path. A second one, with other random starts and twice the effort, moved 3 of 97 barriers by over 0.1 eV. VASP, on the same structures, came within 0.02 eV of 18 r²SCAN barriers of closed-shell defects in hosts with a gap, on average, and 0.11 at worst.", "doubts": ["Some of these results are doubtful; see the notes after them."], "migration_barrier_eV": {"r2SCAN": 3.54}, "r2SCAN_barrier_is_for_travel": "in all three dimensions", "highest_hop_in_which_the_guest_moves": {"top_over_the_lowest_form_eV": {"r2SCAN": 1.33}, "top_over_its_own_lower_end_in_r2SCAN_as_relaxed_eV": 1.15}, "directions": {"about": "These are r²SCAN's as relaxed, and those by extent count from form A. Directions and planes are in the conventional cell, and stand for their equivalents, which together may span more dimensions than one path does. All but the lowest had a lighter search, and so are upper bounds.", "r2SCAN_barriers_by_extent_of_travel_eV": {"in all three dimensions": 3.59}}, "path": {"about": "Structures and energies here are r²SCAN's as relaxed, before the final single points, and energies count from form A. A letter stands for all of a form's copies by symmetry, and a hop may be taken either way. Up to five of the lowest forms are listed, with those on the path. Other atoms than those named may lie well off their sites.", "forms": {"A": {"r2SCAN_energy_eV": 0.0, "is": "Mn on a site of Zr, with a site of Zr empty 4.6 Å from its own. Nearest to the guest are 6 N at 2.20 to 2.32 Å."}, "B": {"r2SCAN_energy_eV": 0.25, "is": "Mn on a site of Zr, with a site of Zr empty 3.2 Å from its own. Nearest to the guest are 6 N at 2.18 to 2.49 Å."}}, "hops": [{"hop": 1, "between": ["B", "B"], "largest_moves": "Zr by 3.1 Å", "r2SCAN_energies_along_it_eV": [0.25, 0.5, 1.88, 3.18, 3.59, 3.58, 3.37, 1.83, 0.71, 0.25], "is_the_highest": true}, {"hop": 2, "between": ["B", "B"], "largest_moves": "Mn by 2.8 Å", "r2SCAN_energies_along_it_eV": [0.25, 0.47, 1.14, 1.4, 1.23, 0.8, 0.39, 0.25]}], "a_sequence_of_hops_that_repeats": [1, 2], "at_the_highest_saddle": "Nearest to the guest are 4 N at 2.04 to 2.36 Å.", "r2SCAN_top_of_the_lowest_path_found_that_passes_through_A_as_relaxed_eV": 4.62}, "r2SCAN_as_relaxed_by_sites_in_the_supercell_eV": {"128": 3.59}, "structures": {"about": "The cells are the host's r²SCAN ones. The atoms are those within 4.5 Å of the guest, in Å from it, as r²SCAN relaxed them. The saddle needn't lie beside the lowest form.", "space_group": "Fm-3m (225)", "conventional_cell_ang": [[4.586, 0.0, 0.0], [0.0, 4.586, 0.0], [0.0, 0.0, 4.586]], "supercell_ang": [[0.0, 9.172, 9.172], [9.172, 0.0, 9.172], [9.172, 9.172, 0.0]], "lowest_form": ["Mn 0.00 0.00 0.00", "N 0.00 0.00 2.20", "N 0.00 0.00 -2.29", "N 0.00 2.32 0.01", "N 2.32 0.00 0.01", "N -2.32 0.00 0.01", "N 0.00 -2.32 0.01", "Zr 0.00 2.27 -2.26", "Zr -2.27 0.00 -2.27", "Zr -2.27 2.27 0.00", "Zr 2.27 0.00 -2.26", "Zr 0.00 -2.27 -2.27", "Zr 2.27 -2.27 0.00", "Zr 0.00 2.22 2.32", "Zr 2.27 2.27 0.01", "Zr -2.22 0.00 2.33", "Zr 2.22 0.00 2.32", "Zr -2.27 -2.27 0.01", "Zr 0.00 -2.22 2.33", "N -2.29 -2.29 -2.28", "N -2.29 2.29 -2.28", "N 2.29 2.29 -2.29", "N -2.29 2.29 2.30", "N 2.29 -2.30 -2.28", "N -2.29 -2.29 2.30", "N 2.29 2.29 2.30", "N 2.29 -2.29 2.30"], "highest_saddle": ["Mn 0.00 0.00 0.00", "N -2.02 0.14 0.26", "N 0.38 0.13 -2.07", "N 0.37 -2.14 0.24", "N 0.43 2.29 0.39", "N 0.35 0.20 2.56", "Zr 2.04 0.98 1.48", "Zr -1.94 0.14 -2.05", "N 2.90 -0.07 0.03", "Zr -1.93 -2.15 0.25", "Zr 0.37 -2.14 -2.04", "Zr -1.92 2.42 0.27", "Zr 0.43 2.39 -1.94", "Zr -1.94 0.14 2.55", "Zr 0.42 -2.09 2.51", "Zr 2.67 0.17 -2.07", "Zr 2.66 -2.19 0.26", "N -1.95 -2.15 -2.05", "N -1.90 2.42 -2.03", "Zr 0.21 2.59 2.67", "N -1.91 -2.14 2.54", "N 2.67 -2.15 -2.05", "N -1.98 2.44 2.56", "N 2.66 2.42 -2.12", "Zr -4.24 0.15 0.25", "N 2.66 -2.19 2.53", "Zr 0.36 0.16 -4.35", "Zr 0.37 -4.45 0.26"]}, "notes_on_the_results": {"doubts": ["The lowest form has the vacancy as far from the guest as the definition allows, so they may repel, and be kept together only by the definition. r²SCAN's barrier counts from a separation of 4.6 Å, and leaves out any work to bring the vacancy there."]}, "warnings_in_any_run_including_those_set_aside": {"cutoff_below_recommended": "The cutoff of 420 eV is below the recommended 500 eV.", "neb_end_point": "The last end point has a residual force of 0.0694 eV/Å, so the barrier from this end point is underestimated.", "changed_spin": "The magnetic moment of an atom or the cell changed by 1.1 Bohr magnetons between two SCF runs.", "changed_orbitals": "An atom's p, d or f electrons moved to other orbitals or atoms between two SCF runs.", "lost_moment": "An atom or the cell lost its initial magnetic moment."}, "run_times": ["a stretch of the search, which is many r²SCAN relaxations and elastic bands, in our DFT code, 3 runs (127 atoms): 1,087 to 6,355 s each on 32 vCPUs (AMD EPYC).", "r²SCAN single point, at the higher cutoff and on the finer mesh, in our DFT code, 4 runs (127 atoms): 766 to 901 s each on 16 vCPUs (AMD EPYC)."]}